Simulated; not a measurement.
{"material": "amorphous Ga₀.₉Ca₀.₁O₁.₄₅ on GaN", "family": "amorphous insulators on GaN and silicon carbide", "design": {"channel": "GaN", "host": "Ga", "guest": "Ca", "share": 0.1, "nitrogen": 0}, "what": "one cell of amorphous Ga₀.₉Ca₀.₁O₁.₄₅", "formula": "Ca5Ga44O71", "method": "Quenched from the melt with the learned potential PET-MAD, which also gave the vibrations, and relaxed with its cell in r²SCAN (our DFT code). The gap with vibrations is from one snapshot, so its difference from the gap at rest is noisy. A gap is at Γ. It passes over one filled level for every 20 anions, and up to as many empty ones that are spread over fewer than ten atoms. The optical permittivity is from r²SCAN in VASP.", "check_against_measurements": {"summary": "Barriers for holes were compared with 18 photoemission values from three groups, mostly of simple oxides on GaN. A change of insulator within one group's values was 0.63 eV off, against 1.03 eV for predicting no change, but among the metal oxides alone it was hardly better than predicting no change. Barriers for electrons failed the same check (1.6 eV off, no better than no change), and oxynitrides, the interface's own dipole and the other properties are unchecked.", "properties": {"barrier for holes": {"bar": "missed, with an error in a change of 0.63 eV, where 0.5 was allowed and predicting no change gives 1.03", "least_change_taken_as_resolved": "0.65 eV"}}, "failed": {"barrier for electrons": "an error in a change of 1.63 eV, against a bar of 0.50 and 1.60 for predicting no change"}}, "known_limit": "Against 12 measured cases on GaN and SiC, ten of this method's conduction edges were within about 0.8 eV, as often high as low. MgO's was about 3 eV too low, and that of an oxide of Al and Ti 1.5 eV too high. So a change in the barrier for electrons between insulators was no better than predicting none.", "caveats": ["By our own rule, a cell is partly crystallised if its cations' strongest Bragg peak is over half a perfect crystal's. Glassy ones have 0.15 to 0.4 of it, and some lie between.", "The hybrid's gaps of these glasses can miss those of real films by about 2 eV either way. Silica's is 9.9 eV against a measured 8.9 (Afanas'ev and Stesmans, 2000), and MgO's barriers on GaN are 2.3 eV for holes and 0.1 for electrons, against a measured 1.2 and 2.8 (Supardan and colleagues, 2019)."], "quench_ps": 14.7, "partly_crystallised": false, "density_g_cm3": 4.857, "optical_permittivity_zz": 3.394, "gap_ev": {"r2scan": 2.822, "hse06": 3.966, "dielectric_dependent_pbe0": 5.15, "dielectric_dependent_pbe0_with_vibrations": 4.958}, "cations": {"Ca": {"anions_around": 6.6, "median_bond_angstrom": 2.464}, "Ga": {"anions_around": 4.5, "median_bond_angstrom": 1.891}}, "largest_force_left_ev_angstrom": 0.039, "structure_from_learned_potential": {"lattice_angstrom": [[11.414, 0.0, 0.0], [0.0, 11.414, 0.0], [0.0, 0.0, 11.414]], "sites_fractional": [["O", 0.8957, 0.6915, 0.5696], ["O", 0.2215, 0.2287, 0.8126], ["Ga", 0.5529, 0.4994, 0.3446], ["O", 0.6387, 0.0556, 0.6837], ["O", 0.6672, 0.4589, 0.715], ["Ga", 0.3915, 0.2355, 0.8411], ["Ga", 0.8169, 0.0186, 0.0977], ["O", 0.7751, 0.6896, 0.0953], ["O", 0.8946, 0.1062, 0.6803], ["Ga", 0.0061, 0.05, 0.5589], ["O", 0.384, 0.6967, 0.5345], ["O", 0.9973, 0.6857, 0.8333], ["Ga", 0.5655, 0.0158, 0.4155], ["O", 0.3858, 0.0675, 0.7868], ["Ga", 0.9312, 0.9844, 0.7821], ["O", 0.2216, 0.4293, 0.2571], ["Ga", 0.8537, 0.0536, 0.3449], ["O", 0.0293, 0.575, 0.1175], ["O", 0.3557, 0.3988, 0.5101], ["Ga", 0.6677, 0.9173, 0.7626], ["Ga", 0.2993, 0.0132, 0.4268], ["Ga", 0.8754, 0.7686, 0.213], ["Ga", 0.89, 0.6586, 0.9651], ["Ga", 0.6434, 0.2995, 0.7376], ["Ga", 0.076, 0.4475, 0.2083], ["O", 0.5328, 0.3385, 0.3214], ["O", 0.5817, 0.9045, 0.8994], ["O", 0.2193, 0.8436, 0.4426], ["Ga", 0.7348, 0.415, 0.5169], ["O", 0.8108, 0.9164, 0.2328], ["Ga", 0.2015, 0.4537, 0.5262], ["O", 0.3611, 0.3973, 0.8586], ["O", 0.8243, 0.1526, 0.2177], ["Ga", 0.8803, 0.7203, 0.7231], ["O", 0.842, 0.6666, 0.339], ["Ga", 0.5417, 0.9857, 0.1743], ["Ga", 0.4797, 0.0975, 0.6517], ["O", 0.0934, 0.003, 0.8753], ["O", 0.4057, 0.4678, 0.0814], ["O", 0.1599, 0.0816, 0.5085], ["Ga", 0.9447, 0.3272, 0.4206], ["Ga", 0.1625, 0.2125, 0.4082], ["Ga", 0.7144, 0.5166, 0.8559], ["Ga", 0.9502, 0.5867, 0.454], ["O", 0.4805, 0.6997, 0.0123], ["Ga", 0.6355, 0.1942, 0.9917], ["O", 0.0372, 0.774, 0.269], ["O", 0.9724, 0.7781, 0.0534], ["O", 0.9851, 0.3472, 0.1154], ["O", 0.6532, 0.3034, 0.1158], ["Ga", 0.1094, 0.7138, 0.1379], ["O", 0.5084, 0.149, 0.4995], ["Ga", 0.2452, 0.013, 0.1339], ["Ga", 0.324, 0.5341, 0.2031], ["Ga", 0.0933, 0.8944, 0.3542], ["O", 0.3128, 0.1806, 0.3716], ["O", 0.1821, 0.8702, 0.0632], ["O", 0.4882, 0.2581, 0.7105], ["O", 0.7131, 0.257, 0.8715], ["O", 0.1771, 0.1491, 0.0713], ["Ga", 0.4473, 0.0005, 0.925], ["Ca", 0.4091, 0.7737, 0.3277], ["O", 0.357, 0.8573, 0.8844], ["Ga", 0.2197, 0.7152, 0.5453], ["O", 0.5666, 0.8269, 0.2023], ["O", 0.0877, 0.4619, 0.8773], ["O", 0.2108, 0.5001, 0.6867], ["O", 0.4216, 0.5814, 0.3188], ["O", 0.8144, 0.8733, 0.7167], ["O", 0.4587, 0.6195, 0.7945], ["Ga", 0.1503, 0.6256, 0.8014], ["O", 0.2721, 0.6897, 0.1633], ["O", 0.5976, 0.1001, 0.2774], ["O", 0.9849, 0.0318, 0.123], ["Ga", 0.3117, 0.7621, 0.011], ["Ga", 0.4943, 0.7648, 0.8472], ["O", 0.1968, 0.7429, 0.6994], ["O", 0.0481, 0.234, 0.3], ["Ca", 0.8251, 0.4996, 0.2011], ["O", 0.425, 0.9694, 0.3319], ["O", 0.5877, 0.4916, 0.9503], ["O", 0.9593, 0.9513, 0.4245], ["O", 0.9794, 0.2268, 0.9248], ["O", 0.6608, 0.0494, 0.061], ["Ga", 0.4272, 0.2761, 0.4288], ["Ca", 0.226, 0.937, 0.7296], ["O", 0.8712, 0.9629, 0.9374], ["Ga", 0.9701, 0.383, 0.9542], ["Ca", 0.4698, 0.5223, 0.6289], ["Ga", 0.5617, 0.4329, 0.0962], ["Ga", 0.1201, 0.1571, 0.9154], ["O", 0.7057, 0.2725, 0.59], ["O", 0.7707, 0.6698, 0.84], ["O", 0.9755, 0.4683, 0.3324], ["Ga", 0.6795, 0.2421, 0.2683], ["Ga", 0.6116, 0.7019, 0.1154], ["O", 0.478, 0.1694, 0.9621], ["O", 0.3825, 0.9675, 0.579], ["Ga", 0.0257, 0.9258, 0.0032], ["O", 0.5643, 0.8054, 0.7005], ["O", 0.8473, 0.4909, 0.9598], ["O", 0.2561, 0.6296, 0.9301], ["O", 0.1283, 0.5952, 0.4794], ["O", 0.7331, 0.0253, 0.4573], ["Ca", 0.7766, 0.8155, 0.4691], ["Ga", 0.0218, 0.1888, 0.1478], ["O", 0.7697, 0.349, 0.3556], ["O", 0.8897, 0.4483, 0.5322], ["O", 0.5782, 0.8539, 0.4594], ["Ga", 0.47, 0.8262, 0.5741], ["O", 0.1028, 0.3305, 0.501], ["O", 0.1908, 0.0032, 0.2836], ["Ga", 0.2082, 0.39, 0.8042], ["Ga", 0.7669, 0.1251, 0.5837], ["Ga", 0.4146, 0.5381, 0.9265], ["O", 0.9068, 0.1692, 0.468], ["O", 0.4005, 0.9862, 0.0859], ["O", 0.6188, 0.5207, 0.4864], ["O", 0.0384, 0.9344, 0.6669], ["O", 0.6234, 0.5468, 0.1987]]}, "structure_after_r2scan": {"lattice_angstrom": [[11.155, 0.028, -0.262], [0.028, 11.279, 0.298], [-0.262, 0.298, 11.98]], "sites_fractional": [["O", 0.8917, 0.6634, 0.6071], ["O", 0.2262, 0.2342, 0.8034], ["Ga", 0.5462, 0.4911, 0.3544], ["O", 0.6487, 0.0584, 0.6934], ["O", 0.6615, 0.4635, 0.7403], ["Ga", 0.3971, 0.2374, 0.8339], ["Ga", 0.7968, 0.0275, 0.1447], ["O", 0.7774, 0.679, 0.1251], ["O", 0.914, 0.1041, 0.655], ["Ga", 0.0275, 0.0574, 0.5446], ["O", 0.392, 0.6933, 0.5575], ["O", 0.993, 0.7087, 0.8511], ["Ga", 0.567, 0.0115, 0.4287], ["O", 0.3984, 0.0683, 0.7882], ["Ga", 0.9465, 0.9703, 0.7446], ["O", 0.1999, 0.4437, 0.2508], ["Ga", 0.8614, 0.0602, 0.3652], ["O", 0.0268, 0.5977, 0.0854], ["O", 0.3706, 0.3943, 0.4836], ["Ga", 0.696, 0.9252, 0.7884], ["Ga", 0.2989, 0.0046, 0.4276], ["Ga", 0.8658, 0.7553, 0.2424], ["Ga", 0.8915, 0.6678, 0.9809], ["Ga", 0.6584, 0.3014, 0.7546], ["Ga", 0.0573, 0.4597, 0.1802], ["O", 0.5219, 0.3362, 0.3039], ["O", 0.5964, 0.9112, 0.9135], ["O", 0.2205, 0.8369, 0.4487], ["Ga", 0.7416, 0.4025, 0.5112], ["O", 0.816, 0.912, 0.256], ["Ga", 0.2136, 0.4458, 0.5032], ["O", 0.3678, 0.4045, 0.8558], ["O", 0.813, 0.1523, 0.2401], ["Ga", 0.8664, 0.7139, 0.7426], ["O", 0.854, 0.6841, 0.383], ["Ga", 0.5261, 0.9756, 0.1952], ["Ga", 0.4861, 0.0996, 0.6566], ["O", 0.0767, 0.0059, 0.8632], ["O", 0.3863, 0.4668, 0.0886], ["O", 0.1752, 0.0913, 0.4871], ["Ga", 0.9408, 0.3336, 0.3914], ["Ga", 0.1659, 0.2145, 0.3721], ["Ga", 0.6728, 0.5445, 0.8669], ["Ga", 0.9521, 0.5945, 0.4851], ["O", 0.4879, 0.7039, 0.0277], ["Ga", 0.6284, 0.1951, 0.006], ["O", 0.0354, 0.7671, 0.2589], ["O", 0.9477, 0.8095, 0.0473], ["O", 0.003, 0.3507, 0.0735], ["O", 0.6488, 0.2966, 0.1279], ["Ga", 0.0992, 0.7425, 0.1224], ["O", 0.5145, 0.1485, 0.5041], ["Ga", 0.2356, 0.9996, 0.1234], ["Ga", 0.3122, 0.5424, 0.2023], ["Ga", 0.0929, 0.8809, 0.3495], ["O", 0.3189, 0.1732, 0.3462], ["O", 0.1792, 0.8693, 0.0451], ["O", 0.4961, 0.2635, 0.7117], ["O", 0.7121, 0.2439, 0.8902], ["O", 0.1676, 0.1369, 0.0462], ["Ga", 0.4569, 0.0015, 0.9337], ["Ca", 0.4209, 0.7623, 0.3621], ["O", 0.3665, 0.8591, 0.8941], ["Ga", 0.2227, 0.7083, 0.5613], ["O", 0.5657, 0.8162, 0.2265], ["O", 0.0939, 0.4825, 0.8403], ["O", 0.2519, 0.4725, 0.651], ["O", 0.4139, 0.5785, 0.3186], ["O", 0.8154, 0.8651, 0.6892], ["O", 0.5022, 0.6165, 0.8243], ["Ga", 0.1429, 0.6435, 0.827], ["O", 0.2658, 0.6967, 0.1594], ["O", 0.588, 0.0901, 0.2891], ["O", 0.9378, 0.0639, 0.0746], ["Ga", 0.3201, 0.7651, 0.0204], ["Ga", 0.512, 0.772, 0.8673], ["O", 0.2012, 0.7301, 0.7085], ["O", 0.0483, 0.2162, 0.2657], ["Ca", 0.7954, 0.4609, 0.137], ["O", 0.4244, 0.9582, 0.3447], ["O", 0.591, 0.4827, 0.9884], ["O", 0.9713, 0.9457, 0.429], ["O", 0.9837, 0.2562, 0.8688], ["O", 0.6464, 0.0462, 0.0827], ["Ga", 0.427, 0.2659, 0.4158], ["Ca", 0.244, 0.9308, 0.74], ["O", 0.8439, 0.9663, 0.8668], ["Ga", 0.9718, 0.4008, 0.9213], ["Ca", 0.4672, 0.5002, 0.6431], ["Ga", 0.5382, 0.4202, 0.1267], ["Ga", 0.1123, 0.1624, 0.891], ["O", 0.7255, 0.2798, 0.6167], ["O", 0.7572, 0.6918, 0.8613], ["O", 0.9345, 0.4494, 0.2745], ["Ga", 0.6679, 0.2331, 0.2789], ["Ga", 0.6085, 0.6951, 0.1411], ["O", 0.4693, 0.1702, 0.9651], ["O", 0.3873, 0.9673, 0.5857], ["Ga", 0.9704, 0.9503, 0.972], ["O", 0.5698, 0.8216, 0.7262], ["O", 0.8459, 0.5017, 0.9489], ["O", 0.2701, 0.635, 0.9338], ["O", 0.1256, 0.597, 0.4861], ["O", 0.7384, 0.035, 0.4696], ["Ca", 0.7902, 0.8214, 0.5005], ["Ga", 0.0338, 0.1924, 0.1204], ["O", 0.7545, 0.3253, 0.3757], ["O", 0.9012, 0.4407, 0.5069], ["O", 0.5848, 0.8508, 0.4833], ["Ga", 0.4814, 0.8253, 0.5973], ["O", 0.1097, 0.3377, 0.4503], ["O", 0.1847, 0.9863, 0.2667], ["Ga", 0.2154, 0.399, 0.7813], ["Ga", 0.7628, 0.1248, 0.5953], ["Ga", 0.4179, 0.535, 0.9392], ["O", 0.9345, 0.1753, 0.4524], ["O", 0.3973, 0.9784, 0.0896], ["O", 0.6136, 0.503, 0.4928], ["O", 0.0671, 0.936, 0.6503], ["O", 0.6165, 0.5363, 0.2141]]}, "run_times": ["r²SCAN and HSE06 on the channel's crystal in our DFT code (4 atoms): 11 s on 16 vCPUs (Intel Xeon).", "melt, quench and vibrations of the glass with PET-MAD, 6 runs (120 atoms): 2,187 to 2,687 s each on 4 vCPUs (AMD EPYC).", "r²SCAN relaxation of the glass in our DFT code, 6 runs (120 atoms): 238 to 759 s each on 16 vCPUs (AMD EPYC, Intel Xeon).", "levels of the glass in our DFT code, once with HSE06 and twice with dielectric-dependent PBE0, 6 runs (120 atoms): 521 to 837 s each on 16 vCPUs (AMD EPYC, Intel Xeon).", "melt and quench of the insulator on the channel with PET-MAD, 10 runs (302 atoms): 956 to 1,864 s each on 16 vCPUs (AMD EPYC, Intel Xeon).", "r²SCAN relaxation of the stack in our DFT code, 10 runs (392 atoms): 348 to 717 s each on 16 vCPUs (AMD EPYC, Intel Xeon)."]}